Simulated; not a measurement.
{"formula": "Cs2TiO(P2O7)", "space_group": "P2_12_12_1", "property": "spin–orbit splittings at the band edges", "method": {"name": "r²SCAN with spin–orbit coupling", "program": "dft", "known_error": "In our tests on 11 semiconductors with no atom heavier than tellurium, r²SCAN's split-off energies were typically 5% under the measured ones (in Carrier and Wei, arXiv:cond-mat/0403409), while its gaps are usually too narrow, and its spin splittings have had only one test against measurement (Sakano et al., arXiv:1205.3005)."}, "notes": ["The bands, and so the gap, were made self-consistent with spin–orbit coupling, with no atom moved.", "The remaining notes are on the crystal's structure and ground state.", "In a wide-gap oxide of Ti, V, Nb, Ta, Mo or W, the gap in r²SCAN is typically 0 to 15% below the measured edge of absorption, by our tests."], "values": {"r²SCAN_gap_without_the_coupling_eV": 4.07, "r²SCAN_gap_with_the_coupling_eV": 4.07, "valence_top_at": "Γ", "conduction_bottom_at": "Γ", "valence_spin_splitting_meV": 0, "valence_spin_splitting_coefficient_α_eV_Å": "under 0.05", "conduction_spin_splitting_meV": 0, "conduction_spin_splitting_coefficient_α_eV_Å": "under 0.05"}, "structure": {"cell": {"a": 7.249, "b": 9.374, "c": 13.756}, "sites": [["Cs", "4a", 0.2252, 0.113, 0.4167], ["Cs", "4a", 0.2309, 0.6574, 0.5989], ["Ti", "4a", 0.2479, 0.7526, 0.1991], ["P", "4a", 0.0192, 0.5284, 0.3436], ["P", "4a", 0.0798, 0.4967, 0.8386], ["O", "4a", 0.0267, 0.4219, 0.9297], ["O", "4a", 0.0262, 0.1335, 0.6844], ["O", "4a", 0.0449, 0.0581, 0.0558], ["O", "4a", 0.0601, 0.6648, 0.2852], ["O", "4a", 0.0833, 0.4012, 0.7476], ["O", "4a", 0.1078, 0.9326, 0.2175], ["O", "4a", 0.1919, 0.6954, 0.0897], ["O", "4a", 0.2113, 0.4404, 0.3467]], "relaxed_in": "r²SCAN", "starting_structure": "a measured one from the Crystallography Open Database"}, "ground_state": {"method": "r²SCAN", "program": "dft", "energy_above_hull_meV_per_atom": 5, "magnetic_order": "none"}, "notes_on_the_results": {"notes": ["Without the coupling, neither edge is a threefold level that lies clear of the other bands, so no split-off energy is given.", "Spins at the valence edge: the band's two branches lie within 1 meV of each other. Near Γ they have no splitting that is linear in k, or one with a coefficient under 0.05 eV Å.", "Spins at the conduction edge: the band's two branches lie within 1 meV of each other. Near Γ they have no splitting that is linear in k, or one with a coefficient under 0.05 eV Å."]}, "run_times": {"this_property": ["r²SCAN+SOC single point with band energies (52 atoms, 12 k-points, with a search for the band edges over many further k-points): 5.4 min on 16 vCPUs (AMD EPYC)."]}}